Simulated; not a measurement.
{"material": "CoAl(110) on MgF₂(101) (rutile structure)", "family": "metal films on oxides and halides", "design": {"metal": "CoAl(110)", "substrate": "MgF2(101)"}, "interface": "CoAl(110) on MgF₂(101) (rutile structure)", "metal_structure": "caesium chloride", "model": "A clean film on a clean face, at 0 K. It is strained to a common cell with at least six of its atoms to a layer, and never to a smaller one or a multiple of that, even where the two lattices match, so it usually meets the face at many different sites. The work of adhesion is the work to part them, or twice the metal's surface energy if that is less. The contact angle follows from it by the Young–Dupré equation.", "method": "r²SCAN+rVV10 with PAW at 450 eV, in the DFT code. The learned potential PET-MAD searched for the face's reconstruction and the film's placing, and DFT relaxed the lowest that it found, with the ceramic's lower half held and the film's outer layers rigid. There is no dipole correction. Each material's crystal and surface energy, and an insulator's band edges, were calculated once beforehand, and aren't among this design's timed runs.", "check_against_measurements": {"summary": "The work of adhesion was compared with published wetting, mostly read at second hand (Harding 1970, Ogino 1973, Li 1992, Gladkikh 2015, and others). Nearly all is of liquid drops, whose works were divided by 0.78, the median ratio of the liquids' measured tensions to the calculated surface energies. On 46 pairs, changes were 0.73 J/m² off, against 0.84 for predicting none, but changes of substrate alone were no better than predicting none, and Fe, Co and Ni on silica came out about 1 J/m² too low. So the least change is supported only for a change of metal. A single contact angle, fitted to all pairs, does better, at 0.60. Pairs that reacted in the laboratory were left out, though some are allowed here, such as Ti on MgO. The angle was not scored, and the height and the barrier are unchecked. Three pairs that were found later, on Y₂O₃ and BaTiO₃, were missed by 0.4 to 0.6 J/m², and leave those figures nearly as they are. Only 16 of the listed crystals were compared, so the rest are unchecked, as are films of Sb, Bi and compounds.", "properties": {"work of adhesion": {"bar": "missed, with an error in a change of 0.73 J/m² where at most 0.45 was allowed, and 73% of signs right where 80% were needed", "least_change_taken_as_resolved": "0.8 J/m²"}}, "failed": {"a work of adhesion's change between two substrates": "an error in a change of 0.68 J/m², against a bar of 0.45 and 0.60 for predicting no change"}}, "warnings": ["The film is perfectly ordered, and none of its elements is let gather at a face. Its contact angle is only formal."], "work_of_adhesion_J_per_m2": 0.52, "work_to_part_J_per_m2": 0.52, "work_to_part_before_sides_relax_J_per_m2": 0.79, "work_to_part_by_PET_MAD_J_per_m2": 0.42, "given_back_as_sides_relax_J_per_m2": {"film": 0.1, "ceramic": 0.18}, "contact_angle_degrees": 144, "metal_surface_energy_J_per_m2": 2.67, "ceramic_surface_energy_mean_of_both_faces_J_per_m2": 1.01, "first_layer_above_highest_ceramic_atom_angstrom": 2.11, "first_layer_to_nearest_ceramic_atom": {"Al–F": {"least_angstrom": 1.98, "mean_angstrom": 2.57, "film_atoms": 9, "film_atoms_near_the_least": 4, "near_means_within_angstrom": 0.35}, "Al–Mg": {"least_angstrom": 3.05, "mean_angstrom": 3.17, "film_atoms": 9, "film_atoms_near_the_least": 9, "near_means_within_angstrom": 0.35}, "Co–F": {"least_angstrom": 2.2, "mean_angstrom": 2.73, "film_atoms": 9, "film_atoms_near_the_least": 4, "near_means_within_angstrom": 0.35}, "Co–Mg": {"least_angstrom": 2.93, "mean_angstrom": 3.23, "film_atoms": 9, "film_atoms_near_the_least": 5, "near_means_within_angstrom": 0.35}}, "in_the_top_angstrom_of_a_cell_of_the_bare_face": "2 F and 2 Mg", "area_angstrom2": 101.6, "film_principal_strains": [0.0291, -0.0231], "angle_as_laid_between_film_shortest_in_plane_bond_and_face_shortest_repeat_degrees": 30.9, "k_mesh": [3, 3, 1], "electron_barrier_with_HSE06_edges_eV": 3.14, "ceramic_HSE06_gap_on_its_mesh_eV": 9.54, "barrier_range_over_the_middle_atoms_eV": 0.25, "barrier_definition": "The bulk's HSE06 conduction edge, lined up on the electrostatic potential at the slab's middle atoms, less the slab's r²SCAN+rVV10 Fermi level. The range is the span of those atoms' line-ups. That span is between single sites of a thin, relaxed slab, and isn't the mean's error. In 173 test designs the innermost atoms alone moved the mean by at most about 0.25 eV.", "bulk_HSE06_and_r2SCAN_edges_seconds_on_16_CPUs": 7, "crystals": ["CoAl is indexed in Pm-3m, with a = 2.818 Å, as DFT relaxed it. It started from the Materials Project's entry mp-284, which PET-MAD relaxed first."], "structure_relaxed_by_PET_MAD": {"cell_angstrom": [[0.0, -9.209, 0.0], [11.033, -4.604, 0.0], [0.0, 0.0, 28.171]], "elements": ["F", "F", "F", "F", "F", "F", "F", "F", "Mg", "Mg", "Mg", "Mg", "Mg", "Mg", "Mg", "Mg", "F", "F", "F", "F", "F", "F", "F", "F", "F", "F", "F", "F", "F", "F", "F", "F", "Mg", "Mg", "Mg", "Mg", "Mg", "Mg", "Mg", "Mg", "F", "F", "F", "F", "F", "F", "F", "F", "F", "F", "F", "F", "F", "F", "F", "F", "Mg", "Mg", "Mg", "Mg", "Mg", "Mg", "Mg", "Mg", "F", "F", "F", "F", "F", "F", "F", "F", "F", "F", "F", "F", "F", "F", "F", "F", "Mg", "Mg", "Mg", "Mg", "Mg", "Mg", "Mg", "Mg", "F", "F", "F", "F", "F", "F", "F", "F", "Al", "Al", "Al", "Al", "Al", "Al", "Al", "Al", "Al", "Co", "Co", "Co", "Co", "Co", "Co", "Co", "Co", "Co", "Al", "Al", "Al", "Al", "Al", "Al", "Al", "Al", "Al", "Co", "Co", "Co", "Co", "Co", "Co", "Co", "Co", "Co", "Al", "Al", "Al", "Al", "Al", "Al", "Al", "Al", "Al", "Co", "Co", "Co", "Co", "Co", "Co", "Co", "Co", "Co", "Al", "Al", "Al", "Al", "Al", "Al", "Al", "Al", "Al", "Co", "Co", "Co", "Co", "Co", "Co", "Co", "Co", "Co"], "positions_angstrom": [[0.998, -5.987, 5.502], [0.998, -1.383, 5.502], [6.514, -5.987, 5.502], [6.514, -10.591, 5.502], [3.756, -5.523, 5.5], [3.756, -10.127, 5.5], [9.273, -5.523, 5.5], [9.273, -10.127, 5.5], [4.978, -6.774, 6.284], [4.978, -2.17, 6.284], [10.494, -6.774, 6.284], [10.494, -11.379, 6.284], [2.221, -9.343, 6.286], [2.221, -4.739, 6.286], [7.737, -9.343, 6.286], [7.737, -4.739, 6.286], [3.339, -7.807, 6.948], [3.339, -3.202, 6.948], [8.855, -7.807, 6.948], [8.855, -12.411, 6.948], [0.58, -8.308, 6.948], [0.58, -3.704, 6.948], [6.096, -8.308, 6.948], [6.096, -3.704, 6.948], [4.85, -6.0, 8.078], [4.85, -10.604, 8.078], [10.366, -6.0, 8.078], [10.366, -10.604, 8.078], [2.093, -5.511, 8.079], [2.093, -0.907, 8.079], [7.61, -5.511, 8.079], [7.61, -10.116, 8.079], [3.251, -6.935, 8.786], [3.251, -2.331, 8.786], [8.767, -6.935, 8.786], [8.767, -11.539, 8.786], [0.492, -9.181, 8.784], [0.492, -4.577, 8.784], [6.009, -9.181, 8.784], [6.009, -4.577, 8.784], [1.66, -7.815, 9.56], [1.66, -3.21, 9.56], [7.176, -7.815, 9.56], [7.176, -3.21, 9.56], [4.418, -8.3, 9.56], [4.418, -3.696, 9.56], [9.934, -8.3, 9.56], [9.934, -12.904, 9.56], [3.201, -6.018, 10.591], [3.202, -1.418, 10.603], [8.705, -6.036, 10.595], [8.721, -10.628, 10.583], [0.441, -5.484, 10.587], [0.433, -0.895, 10.582], [5.955, -5.495, 10.603], [5.965, -10.076, 10.595], [1.587, -6.886, 11.315], [1.578, -2.304, 11.336], [7.092, -6.931, 11.337], [7.101, -11.503, 11.302], [4.351, -9.193, 11.315], [4.333, -4.613, 11.337], [9.866, -9.209, 11.319], [9.852, -4.613, 11.308], [5.48, -7.783, 12.145], [5.486, -3.185, 12.061], [10.997, -7.791, 12.113], [11.042, -12.431, 12.092], [2.742, -8.299, 12.063], [2.735, -3.707, 12.13], [8.248, -8.365, 12.104], [8.241, -3.712, 12.071], [1.537, -5.987, 13.152], [1.486, -1.365, 13.146], [7.061, -6.071, 13.177], [7.057, -10.694, 13.149], [4.321, -5.428, 13.215], [4.301, -10.045, 13.151], [9.733, -5.488, 13.122], [9.834, -10.164, 13.126], [5.445, -6.895, 13.961], [5.376, -2.328, 13.814], [10.849, -6.851, 13.877], [10.985, -11.558, 13.855], [2.66, -9.171, 13.811], [2.659, -4.568, 13.953], [8.235, -9.311, 13.866], [8.098, -4.58, 13.83], [3.727, -7.676, 14.553], [3.773, -3.069, 14.603], [9.376, -7.924, 14.582], [9.414, -12.53, 14.565], [1.158, -8.251, 14.62], [1.075, -3.548, 14.6], [6.638, -8.446, 14.576], [6.529, -3.742, 14.591], [6.936, -8.779, 16.519], [3.424, -7.253, 16.478], [10.709, -10.325, 16.712], [8.266, -6.204, 16.687], [4.54, -4.782, 16.696], [0.934, -3.203, 16.531], [5.859, -2.092, 16.793], [2.082, -0.68, 16.751], [9.479, -3.672, 16.517], [9.48, -8.268, 16.674], [5.839, -6.694, 16.845], [2.143, -5.285, 16.807], [10.702, -5.763, 16.801], [7.032, -4.19, 16.686], [3.401, -2.677, 16.693], [8.249, -10.766, 16.789], [4.502, -9.387, 16.809], [0.887, -7.786, 16.68], [8.876, -9.555, 18.678], [5.18, -8.04, 18.677], [1.506, -6.518, 18.684], [10.08, -7.015, 18.674], [6.433, -5.456, 18.704], [2.743, -3.953, 18.667], [7.652, -2.912, 18.668], [3.95, -1.399, 18.708], [0.289, 0.146, 18.672], [7.639, -7.533, 18.697], [3.959, -6.008, 18.738], [0.287, -4.438, 18.699], [8.86, -4.941, 18.705], [5.185, -3.437, 18.709], [1.517, -1.93, 18.722], [6.426, -10.057, 18.746], [2.738, -8.537, 18.696], [10.102, -11.634, 18.696], [7.029, -8.804, 20.678], [3.352, -7.27, 20.678], [10.707, -10.339, 20.678], [8.255, -6.246, 20.678], [4.578, -4.712, 20.678], [0.9, -3.177, 20.678], [5.803, -2.154, 20.678], [2.126, -0.619, 20.678], [9.481, -3.689, 20.678], [9.481, -8.293, 20.678], [5.803, -6.758, 20.678], [2.126, -5.223, 20.678], [10.707, -5.735, 20.678], [7.029, -4.2, 20.678], [3.352, -2.665, 20.678], [8.255, -10.851, 20.678], [4.578, -9.316, 20.678], [0.9, -7.781, 20.678], [8.868, -9.572, 22.671], [5.19, -8.037, 22.671], [1.513, -6.502, 22.671], [10.094, -7.014, 22.671], [6.416, -5.479, 22.671], [2.739, -3.944, 22.671], [7.642, -2.921, 22.671], [3.965, -1.386, 22.671], [0.287, 0.148, 22.671], [7.642, -7.526, 22.671], [3.965, -5.991, 22.671], [0.287, -4.456, 22.671], [8.868, -4.968, 22.671], [5.19, -3.433, 22.671], [1.513, -1.898, 22.671], [6.416, -10.083, 22.671], [2.739, -8.549, 22.671], [10.094, -11.618, 22.671]]}, "structure_relaxed_by_DFT": {"cell_angstrom": [[0.0, -9.209, 0.0], [11.033, -4.604, 0.0], [0.0, 0.0, 28.171]], "elements": ["F", "F", "F", "F", "F", "F", "F", "F", "Mg", "Mg", "Mg", "Mg", "Mg", "Mg", "Mg", "Mg", "F", "F", "F", "F", "F", "F", "F", "F", "F", "F", "F", "F", "F", "F", "F", "F", "Mg", "Mg", "Mg", "Mg", "Mg", "Mg", "Mg", "Mg", "F", "F", "F", "F", "F", "F", "F", "F", "F", "F", "F", "F", "F", "F", "F", "F", "Mg", "Mg", "Mg", "Mg", "Mg", "Mg", "Mg", "Mg", "F", "F", "F", "F", "F", "F", "F", "F", "F", "F", "F", "F", "F", "F", "F", "F", "Mg", "Mg", "Mg", "Mg", "Mg", "Mg", "Mg", "Mg", "F", "F", "F", "F", "F", "F", "F", "F", "Al", "Al", "Al", "Al", "Al", "Al", "Al", "Al", "Al", "Co", "Co", "Co", "Co", "Co", "Co", "Co", "Co", "Co", "Al", "Al", "Al", "Al", "Al", "Al", "Al", "Al", "Al", "Co", "Co", "Co", "Co", "Co", "Co", "Co", "Co", "Co", "Al", "Al", "Al", "Al", "Al", "Al", "Al", "Al", "Al", "Co", "Co", "Co", "Co", "Co", "Co", "Co", "Co", "Co", "Al", "Al", "Al", "Al", "Al", "Al", "Al", "Al", "Al", "Co", "Co", "Co", "Co", "Co", "Co", "Co", "Co", "Co"], "positions_angstrom": [[0.998, -5.987, 5.502], [0.998, -1.383, 5.502], [6.514, -5.987, 5.502], [6.514, -10.591, 5.502], [3.756, -5.523, 5.5], [3.756, -10.127, 5.5], [9.273, -5.523, 5.5], [9.273, -10.127, 5.5], [4.978, -6.774, 6.284], [4.978, -2.17, 6.284], [10.494, -6.774, 6.284], [10.494, -11.379, 6.284], [2.221, -9.343, 6.286], [2.221, -4.739, 6.286], [7.737, -9.343, 6.286], [7.737, -4.739, 6.286], [3.339, -7.807, 6.948], [3.339, -3.202, 6.948], [8.855, -7.807, 6.948], [8.855, -12.411, 6.948], [0.58, -8.308, 6.948], [0.58, -3.704, 6.948], [6.096, -8.308, 6.948], [6.096, -3.704, 6.948], [4.85, -6.0, 8.078], [4.85, -10.604, 8.078], [10.366, -6.0, 8.078], [10.366, -10.604, 8.078], [2.093, -5.511, 8.079], [2.093, -0.907, 8.079], [7.61, -5.511, 8.079], [7.61, -10.116, 8.079], [3.251, -6.935, 8.786], [3.251, -2.331, 8.786], [8.767, -6.935, 8.786], [8.767, -11.539, 8.786], [0.492, -9.181, 8.784], [0.492, -4.577, 8.784], [6.009, -9.181, 8.784], [6.009, -4.577, 8.784], [1.66, -7.815, 9.56], [1.66, -3.21, 9.56], [7.176, -7.815, 9.56], [7.176, -3.21, 9.56], [4.418, -8.3, 9.56], [4.418, -3.696, 9.56], [9.934, -8.3, 9.56], [9.934, -12.904, 9.56], [3.201, -6.018, 10.571], [3.2, -1.417, 10.586], [8.7, -6.03, 10.576], [8.717, -10.623, 10.56], [0.439, -5.486, 10.565], [0.43, -0.9, 10.562], [5.953, -5.494, 10.584], [5.962, -10.071, 10.575], [1.59, -6.881, 11.326], [1.582, -2.307, 11.343], [7.089, -6.925, 11.344], [7.099, -11.498, 11.306], [4.352, -9.19, 11.327], [4.334, -4.616, 11.35], [9.871, -9.209, 11.323], [9.857, -4.616, 11.313], [5.477, -7.776, 12.137], [5.467, -3.159, 12.025], [10.993, -7.785, 12.102], [11.027, -12.416, 12.066], [2.731, -8.308, 12.044], [2.718, -3.729, 12.101], [8.244, -8.365, 12.067], [8.243, -3.71, 12.051], [1.512, -5.965, 13.118], [1.481, -1.363, 13.108], [7.058, -6.067, 13.15], [7.044, -10.667, 13.109], [4.318, -5.446, 13.182], [4.294, -10.033, 13.136], [9.733, -5.49, 13.096], [9.806, -10.183, 13.083], [5.453, -6.901, 13.984], [5.372, -2.322, 13.8], [10.857, -6.842, 13.88], [10.965, -11.547, 13.839], [2.641, -9.17, 13.806], [2.657, -4.573, 13.947], [8.225, -9.292, 13.826], [8.1, -4.578, 13.812], [3.699, -7.661, 14.53], [3.749, -3.056, 14.52], [9.392, -7.934, 14.525], [9.404, -12.531, 14.584], [1.129, -8.241, 14.556], [1.08, -3.546, 14.609], [6.644, -8.454, 14.565], [6.537, -3.724, 14.5], [6.948, -8.77, 16.543], [3.439, -7.238, 16.458], [10.718, -10.326, 16.744], [8.261, -6.202, 16.716], [4.547, -4.788, 16.716], [0.945, -3.199, 16.552], [5.852, -2.092, 16.82], [2.103, -0.677, 16.777], [9.485, -3.684, 16.552], [9.473, -8.272, 16.696], [5.84, -6.704, 16.881], [2.141, -5.282, 16.84], [10.711, -5.763, 16.836], [7.015, -4.184, 16.764], [3.419, -2.677, 16.737], [8.253, -10.778, 16.818], [4.524, -9.353, 16.844], [0.911, -7.784, 16.726], [8.883, -9.55, 18.703], [5.188, -8.033, 18.711], [1.513, -6.517, 18.715], [10.083, -7.022, 18.702], [6.437, -5.456, 18.741], [2.749, -3.949, 18.696], [7.655, -2.91, 18.705], [3.958, -1.398, 18.736], [0.299, 0.152, 18.702], [7.649, -7.529, 18.726], [3.962, -6.003, 18.767], [0.291, -4.44, 18.723], [8.872, -4.945, 18.736], [5.189, -3.436, 18.733], [1.519, -1.925, 18.746], [6.432, -10.053, 18.766], [2.75, -8.534, 18.716], [10.102, -11.629, 18.717], [7.034, -8.802, 20.707], [3.357, -7.267, 20.707], [10.712, -10.336, 20.707], [8.26, -6.244, 20.707], [4.583, -4.709, 20.707], [0.905, -3.174, 20.707], [5.809, -2.151, 20.707], [2.131, -0.616, 20.707], [9.486, -3.686, 20.707], [9.486, -8.29, 20.707], [5.809, -6.755, 20.707], [2.131, -5.221, 20.707], [10.712, -5.732, 20.707], [7.035, -4.197, 20.707], [3.357, -2.663, 20.707], [8.26, -10.848, 20.707], [4.583, -9.313, 20.707], [0.905, -7.778, 20.707], [8.873, -9.569, 22.699], [5.196, -8.034, 22.699], [1.518, -6.5, 22.699], [10.099, -7.011, 22.699], [6.422, -5.476, 22.699], [2.744, -3.942, 22.699], [7.648, -2.918, 22.699], [3.97, -1.384, 22.699], [0.292, 0.151, 22.699], [7.648, -7.523, 22.699], [3.97, -5.988, 22.699], [0.292, -4.453, 22.699], [8.873, -4.965, 22.699], [5.196, -3.43, 22.699], [1.518, -1.895, 22.699], [6.422, -10.081, 22.699], [2.744, -8.546, 22.699], [10.099, -11.615, 22.699]]}, "run_times": ["search of a film's placings with PET-MAD (168 atoms): 90 s on 16 vCPUs (AMD EPYC).", "r²SCAN+rVV10 relaxation of a slab, 5 runs (72 to 168 atoms): 38 to 500 s each on 16 vCPUs (AMD EPYC, Intel Xeon).", "r²SCAN+rVV10 levels of a slab (168 atoms): 307 s on 16 vCPUs (Intel Xeon)."]}